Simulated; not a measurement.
{"material": "Tl on AlP(110)", "family": "semiconductors under one contact", "design": {"semiconductor": "AlP", "face": "(110)", "contact": "Tl"}, "name": "Tl on AlP(110)", "semiconductor": "AlP", "semiconductor_face": "(110)", "contact": "Tl", "contact_structure": "hcp", "contact_space_group": "P6_3/mmc", "spin": "none, so any magnetic order is left out", "terminating_element": null, "segregated_element": null, "method": "Periodic cells of alternating semiconductor and contact, each with two interfaces and its own orientation of the contact, which takes the strain. The learned potential PET-MAD chose each cell's endings and arrangement. Our DFT code then relaxed all but the semiconductor's middle in r²SCAN (PAW, 480 eV). A barrier joins r²SCAN's Fermi level to the bulk's HSE06 band edges through the electrostatic potential in that middle, with spin–orbit coupling in the valence edge. It and the interface energy are means of the cell's two interfaces. The interface energy is against the bulk semiconductor and the strained contact, whose strain energy is the learned potential's, at the chemical potentials given, which are in the middle of any range that is left free, and against the pure element for any added atoms. That with no reservoir has each cell at the potentials that favour it least, of those that the two crystals allow. A relaxation has settled once its forces are under 0.12 eV/Å and the next step promises under 0.03 eV, or once they are under 0.35 eV/Å and two steps have gained under 0.03 eV.", "check_against_measurements": {"summary": "The calculated electron barriers were compared with 84 published values, for cleanly laid metals and a few silicides on 16 semiconductors, and their difference between two semiconductors under one contact was 0.42 eV off (root mean square), or 0.38 eV without two partly finished cases. Diamond, SiC, GaN and ZnO were then set aside, as their barriers had been 0.6 to 1.2 eV off in separate checks of changing the contact, and on the other eleven it was 0.30 eV off, against 0.58 eV for predicting none, with barriers that were 0.16 eV too low on average, and nearly 0.4 eV on ZnS, ZnTe and CdTe. The difference between two contacts on one III–V crystal was worse than predicting none, and so was that between two nitrides or other such compounds on Si or Ge. On Ge, counting a later comparison, six of the seven contacts that were calculated under 0.35 eV measure 0.49 to 0.60. The ordered alloys, InAs, GaSb, AlSb, AlP, BP, BAs, BeTe, CdSe, the polar faces of CdS, compound contacts on any of these but Si and Ge, hole barriers, interface energies and the effect of changing the face are unchecked.", "properties": {"electron barrier": {"bar": "missed, with an error in a change of 0.42 eV, against a bar of 0.40 and 1.50 for predicting no change, once two partly finished cases are counted", "least_change_taken_as_resolved": "0.45 eV"}}, "failed": {"a barrier's change between two contacts on one III–V crystal": "an error in a change of 0.22 eV, against a bar of 0.40 and 0.17 for predicting no change", "a barrier's change between two nitrides or other such compounds on Si or Ge": "an error in a change of 0.36 eV, against a bar of 0.40 and 0.26 for predicting no change"}}, "notes": ["every interface is clean and at 0 K; the search lets the outer 3 to 4 Å of each crystal mix, which for a reactive metal can take up most or all of the contact, as that may be only 11 Å thick", "the search is short and can miss the lowest arrangement, and the barriers have no image lowering or band bending", "the k-mesh is shifted to leave out the zone's centre, so states at a band's very edge aren't sampled; a negative barrier means that the Fermi level lies in the band, and its size is rough", "VASP supplied the band edges' small steps from the k-mesh to the true extrema, and the spin–orbit shift"], "electron_barrier_eV": 0.78, "hole_barrier_eV": 1.48, "hse06_band_gap_eV": 2.26, "interface_energy_J_per_m2": 1.01, "interface_energy_with_no_reservoir_J_per_m2": 1.01, "values_are": "means over the cells", "cells_without_a_result": 0, "barrier_standard_error_eV": 0.1, "barrier_standard_error_is": "from the 0.14 eV by which such a contact's cells usually scatter", "chemical_potentials_against_the_elements_eV": {"Al": -0.75, "P": -0.75, "Tl": 0.0}, "cells": [{"contact_face": "(0001)", "contact_strains_percent": [3.6, -5.5], "area_angstrom2": 105.9, "formula": "Al70P70Tl60", "electron_barrier_eV": 0.81, "hole_barrier_eV": 1.45, "interface_energy_J_per_m2": 1.0, "k_mesh": [4, 2, 1], "largest_force_eV_per_angstrom": 0.043, "relaxation_settled": true, "thickest_mixed_layer_angstrom": 0.0, "contact_atoms": 60, "contact_atoms_over_3.6_angstrom_from_the_semiconductors": 40, "structure_from_the_learned_potential": {"lattice_angstrom": [[3.869, 5.472, 0.0], [-11.608, 10.944, 0.0], [-0.08, -4.469, 44.852]], "species": ["Tl", "Tl", "Tl", "Tl", "Tl", "Tl", "Tl", "Tl", "Tl", "Tl", "Tl", "Tl", "Tl", "Tl", "Tl", "Tl", "Tl", "Tl", "Tl", "Tl", "P", "P", "P", "P", "P", "Al", "Al", "Al", "Al", "Al", "P", "P", "P", "P", "P", "Al", "Al", "Al", "Al", "Al", "Al", "Al", "Al", "Al", "Al", "P", "P", "P", "P", "P", "Al", "P", "Al", "P", "Al", "P", "Al", "P", "Al", "P", "Al", "P", "Al", "P", "Al", "P", "Al", "P", "Al", "P", "Al", "P", "Al", "P", "Al", "P", "Al", "P", "Al", "P", "Al", "P", "Al", "P", "Al", "P", "Al", "P", "Al", "P", "Al", "P", "Al", "P", "Al", "P", "Al", "P", "Al", "P", "Al", "P", "Al", "P", "Al", "P", "Al", "P", "Al", "P", "Al", "P", "Al", "P", "Al", "P", "Al", "P", "Al", "P", "P", "P", "P", "P", "P", "Al", "Al", "Al", "Al", "Al", "Al", "Al", "Al", "Al", "Al", "P", "P", "P", "P", "P", "P", "P", "P", "P", "P", "Al", "Al", "Al", "Al", "Al", "Al", "Al", "Al", "Al", "Al", "P", "P", "P", "P", "P", "Tl", "Tl", "Tl", "Tl", "Tl", "Tl", "Tl", "Tl", "Tl", "Tl", "Tl", "Tl", "Tl", "Tl", "Tl", "Tl", "Tl", "Tl", "Tl", "Tl", "Tl", "Tl", "Tl", "Tl", "Tl", "Tl", "Tl", "Tl", "Tl", "Tl", "Tl", "Tl", "Tl", "Tl", "Tl", "Tl", "Tl", "Tl", "Tl", "Tl"], "cartesian_positions_angstrom": [[-5.516, 11.741, -17.315], [-2.364, 5.222, -17.357], [-5.966, 5.599, -17.306], [-8.711, 12.6, -17.401], [1.337, 4.884, -17.218], [-0.536, 1.998, -16.925], [-6.641, 15.358, -16.746], [-7.24, 8.9, -16.798], [-3.842, 8.234, -16.83], [-0.272, 7.819, -16.816], [2.62, 3.483, -14.49], [-0.849, 4.289, -14.557], [-5.553, 13.441, -14.292], [-5.886, 7.48, -14.154], [-4.353, 4.677, -14.475], [-2.289, 7.192, -14.031], [-4.164, 10.482, -14.403], [-7.765, 11.042, -14.224], [1.178, 6.73, -13.824], [0.608, 0.831, -13.649], [0.001, 4.194, -11.708], [-3.85, 4.18, -11.683], [-3.843, 9.68, -11.669], [-7.744, 15.127, -11.656], [-7.711, 9.695, -11.67], [-9.699, 13.789, -11.526], [-1.921, 2.866, -11.455], [-1.918, 8.366, -11.435], [-5.777, 8.383, -11.45], [-5.784, 13.879, -11.43], [-5.79, 6.847, -9.679], [-5.79, 12.321, -9.68], [-1.927, 6.829, -9.668], [-9.674, 12.307, -9.69], [1.938, 6.825, -9.66], [-3.863, 5.471, -9.702], [0.002, 5.458, -9.703], [-3.854, 10.958, -9.692], [-7.729, 10.962, -9.683], [-7.741, 16.406, -9.666], [-5.792, 8.218, -7.728], [-1.929, 8.211, -7.725], [-9.673, 13.682, -7.736], [-5.791, 13.69, -7.724], [-1.935, 2.739, -7.722], [-3.866, 4.11, -7.754], [0.002, 4.104, -7.752], [-3.859, 9.587, -7.752], [-7.727, 9.588, -7.749], [-7.733, 15.044, -7.734], [-7.734, 10.946, -5.8], [-5.797, 12.31, -5.807], [-3.868, 5.47, -5.804], [-1.933, 6.836, -5.805], [-3.863, 10.943, -5.802], [-5.8, 6.84, -5.808], [-11.606, 10.944, -5.797], [-9.671, 12.31, -5.81], [0.001, 5.469, -5.804], [1.936, 6.835, -5.803], [-5.804, 13.68, -3.869], [-7.738, 9.576, -3.869], [-1.935, 8.208, -3.869], [-3.869, 4.104, -3.869], [-5.804, 8.208, -3.869], [-3.869, 9.576, -3.869], [-9.673, 13.68, -3.869], [-7.738, 15.048, -3.869], [-1.935, 2.736, -3.869], [0.0, 4.104, -3.869], [-7.738, 10.944, -1.935], [-5.804, 12.312, -1.935], [-3.869, 5.472, -1.935], [-1.935, 6.84, -1.935], [-3.869, 10.944, -1.935], [-5.804, 6.84, -1.935], [-11.608, 10.944, -1.935], [-9.673, 12.312, -1.935], [0.0, 5.472, -1.935], [1.935, 6.84, -1.935], [-5.804, 13.68, 0.0], [-7.738, 9.576, 0.0], [-1.935, 8.208, 0.0], [-3.869, 4.104, 0.0], [-5.804, 8.208, 0.0], [-3.869, 9.576, 0.0], [-9.673, 13.68, 0.0], [-7.738, 15.048, 0.0], [-1.935, 2.736, 0.0], [0.0, 4.104, 0.0], [-7.738, 10.944, 1.935], [-5.804, 12.312, 1.935], [-3.869, 5.472, 1.935], [-1.935, 6.84, 1.935], [-3.869, 10.944, 1.935], [-5.804, 6.84, 1.935], [-11.608, 10.944, 1.935], [-9.673, 12.312, 1.935], [0.0, 5.472, 1.935], [1.935, 6.84, 1.935], [-5.804, 13.68, 3.869], [-7.738, 9.576, 3.869], [-1.935, 8.208, 3.869], [-3.869, 4.104, 3.869], [-5.804, 8.208, 3.869], [-3.869, 9.576, 3.869], [-9.673, 13.68, 3.869], [-7.738, 15.048, 3.869], [-1.935, 2.736, 3.869], [0.0, 4.104, 3.869], [-7.742, 10.944, 5.801], [-5.808, 12.312, 5.81], [-3.873, 5.472, 5.8], [-1.939, 6.839, 5.808], [-3.873, 10.946, 5.799], [-5.806, 6.839, 5.809], [-11.611, 10.943, 5.803], [-9.676, 12.31, 5.81], [-0.005, 5.472, 5.799], [1.931, 6.837, 5.808], [-3.876, 4.096, 7.734], [-7.743, 9.571, 7.736], [-3.875, 9.571, 7.732], [-0.007, 4.095, 7.731], [-7.746, 15.042, 7.742], [-5.81, 13.678, 7.745], [-1.943, 8.204, 7.742], [-9.68, 13.674, 7.746], [-5.809, 8.205, 7.744], [-1.942, 2.729, 7.743], [-7.745, 10.944, 9.659], [-3.88, 10.943, 9.655], [-3.88, 5.468, 9.656], [-7.75, 16.41, 9.67], [-0.013, 5.464, 9.653], [-5.814, 6.837, 9.688], [-5.811, 12.314, 9.692], [-1.945, 6.835, 9.686], [-9.683, 12.306, 9.693], [1.922, 6.832, 9.688], [-3.884, 9.568, 11.596], [-7.749, 9.57, 11.6], [-3.885, 4.087, 11.596], [-7.753, 15.033, 11.619], [-0.018, 4.084, 11.592], [-5.818, 8.197, 11.639], [-1.954, 8.195, 11.635], [-5.813, 13.672, 11.645], [-9.689, 13.664, 11.644], [-1.952, 2.714, 11.64], [-3.887, 11.075, 13.407], [-3.895, 5.6, 13.401], [-7.743, 11.069, 13.418], [-0.033, 5.599, 13.394], [-7.759, 16.525, 13.447], [-5.822, 6.93, 13.646], [-1.96, 6.926, 13.64], [-5.816, 12.408, 13.649], [-9.688, 12.389, 13.645], [1.911, 6.913, 13.647], [-3.867, 9.14, 15.579], [-7.658, 9.202, 15.622], [-0.078, 9.127, 15.581], [-0.122, 3.681, 15.572], [-7.798, 14.564, 15.706], [-9.855, 12.052, 16.563], [1.818, 6.598, 16.616], [-2.002, 6.608, 16.629], [-5.647, 12.2, 16.601], [-5.804, 6.688, 16.626], [-5.49, 9.625, 18.717], [-1.922, 9.448, 18.658], [-2.188, 3.843, 18.712], [-8.876, 9.953, 18.912], [1.174, 3.672, 18.683], [-7.519, 13.138, 19.146], [3.543, 6.013, 19.42], [-0.19, 6.622, 19.556], [-3.912, 6.728, 19.559], [-3.71, 12.407, 19.54], [-1.989, 7.054, 22.243], [-3.772, 4.2, 21.865], [-3.268, 10.171, 21.904], [-5.546, 7.763, 22.2], [-5.082, 13.906, 22.077], [-8.338, 14.619, 21.999], [-6.654, 10.975, 21.816], [-9.968, 11.803, 22.009], [1.756, 6.704, 22.225], [-0.229, 3.897, 21.81], [-0.448, 5.792, 24.776], [-2.484, 3.195, 24.976], [-2.232, 8.991, 25.038], [-4.158, 6.163, 24.754], [-3.77, 12.162, 24.676], [-7.177, 12.929, 24.815], [-5.717, 9.58, 25.05], [-8.982, 10.217, 24.818], [3.164, 5.311, 24.879], [1.022, 2.72, 24.907]]}, "structure_relaxed_in_r2scan": {"lattice_angstrom": [[3.869, 5.472, 0.0], [-11.608, 10.944, 0.0], [-0.037, -4.457, 44.648]], "species": ["Tl", "Tl", "Tl", "Tl", "Tl", "Tl", "Tl", "Tl", "Tl", "Tl", "Tl", "Tl", "Tl", "Tl", "Tl", "Tl", "Tl", "Tl", "Tl", "Tl", "P", "P", "P", "P", "P", "Al", "Al", "Al", "Al", "Al", "P", "P", "P", "P", "P", "Al", "Al", "Al", "Al", "Al", "Al", "Al", "Al", "Al", "Al", "P", "P", "P", "P", "P", "Al", "P", "Al", "P", "Al", "P", "Al", "P", "Al", "P", "Al", "P", "Al", "P", "Al", "P", "Al", "P", "Al", "P", "Al", "P", "Al", "P", "Al", "P", "Al", "P", "Al", "P", "Al", "P", "Al", "P", "Al", "P", "Al", "P", "Al", "P", "Al", "P", "Al", "P", "Al", "P", "Al", "P", "Al", "P", "Al", "P", "Al", "P", "Al", "P", "Al", "P", "Al", "P", "Al", "P", "Al", "P", "Al", "P", "Al", "P", "Al", "P", "P", "P", "P", "P", "P", "Al", "Al", "Al", "Al", "Al", "Al", "Al", "Al", "Al", "Al", "P", "P", "P", "P", "P", "P", "P", "P", "P", "P", "Al", "Al", "Al", "Al", "Al", "Al", "Al", "Al", "Al", "Al", "P", "P", "P", "P", "P", "Tl", "Tl", "Tl", "Tl", "Tl", "Tl", "Tl", "Tl", "Tl", "Tl", "Tl", "Tl", "Tl", "Tl", "Tl", "Tl", "Tl", "Tl", "Tl", "Tl", "Tl", "Tl", "Tl", "Tl", "Tl", "Tl", "Tl", "Tl", "Tl", "Tl", "Tl", "Tl", "Tl", "Tl", "Tl", "Tl", "Tl", "Tl", "Tl", "Tl"], "cartesian_positions_angstrom": [[-5.47, 11.767, -17.283], [-2.355, 5.238, -17.346], [-5.98, 5.651, -17.257], [-8.698, 12.62, -17.355], [1.425, 4.944, -17.176], [-0.458, 2.033, -16.955], [-6.57, 15.372, -16.709], [-7.151, 8.939, -16.668], [-3.791, 8.185, -16.671], [-0.205, 7.774, -16.768], [2.695, 3.486, -14.514], [-0.785, 4.25, -14.625], [-5.489, 13.399, -14.339], [-5.866, 7.397, -14.122], [-4.35, 4.6, -14.52], [-2.316, 7.08, -13.968], [-4.176, 10.424, -14.412], [-7.769, 11.031, -14.206], [1.193, 6.662, -13.808], [0.626, 0.797, -13.678], [-0.021, 4.172, -11.726], [-3.867, 4.181, -11.705], [-3.855, 9.681, -11.681], [-7.76, 15.107, -11.677], [-7.715, 9.693, -11.67], [-9.723, 13.785, -11.498], [-1.959, 2.847, -11.488], [-1.938, 8.36, -11.469], [-5.785, 8.37, -11.482], [-5.786, 13.866, -11.479], [-5.803, 6.852, -9.682], [-5.802, 12.331, -9.694], [-1.943, 6.832, -9.678], [-9.694, 12.298, -9.673], [1.916, 6.819, -9.67], [-3.879, 5.472, -9.726], [-0.02, 5.452, -9.725], [-3.867, 10.963, -9.713], [-7.736, 10.964, -9.696], [-7.762, 16.397, -9.687], [-5.8, 8.221, -7.741], [-1.939, 8.213, -7.743], [-9.689, 13.683, -7.737], [-5.8, 13.694, -7.742], [-1.95, 2.735, -7.739], [-3.876, 4.115, -7.765], [-0.014, 4.107, -7.761], [-3.868, 9.595, -7.762], [-7.735, 9.595, -7.753], [-7.747, 15.046, -7.742], [-7.739, 10.946, -5.806], [-5.802, 12.316, -5.811], [-3.873, 5.469, -5.814], [-1.939, 6.842, -5.808], [-3.868, 10.943, -5.811], [-5.804, 6.845, -5.809], [-11.615, 10.943, -5.804], [-9.678, 12.311, -5.806], [-0.008, 5.468, -5.813], [1.927, 6.839, -5.805], [-5.804, 13.68, -3.869], [-7.738, 9.576, -3.869], [-1.935, 8.208, -3.869], [-3.869, 4.104, -3.869], [-5.804, 8.208, -3.869], [-3.869, 9.576, -3.869], [-9.673, 13.68, -3.869], [-7.738, 15.048, -3.869], [-1.935, 2.736, -3.869], [0.0, 4.104, -3.869], [-7.738, 10.944, -1.935], [-5.804, 12.312, -1.935], [-3.869, 5.472, -1.935], [-1.935, 6.84, -1.935], [-3.869, 10.944, -1.935], [-5.804, 6.84, -1.935], [-11.608, 10.944, -1.935], [-9.673, 12.312, -1.935], [0.0, 5.472, -1.935], [1.935, 6.84, -1.935], [-5.804, 13.68, 0.0], [-7.738, 9.576, 0.0], [-1.935, 8.208, 0.0], [-3.869, 4.104, 0.0], [-5.804, 8.208, 0.0], [-3.869, 9.576, 0.0], [-9.673, 13.68, 0.0], [-7.738, 15.048, 0.0], [-1.935, 2.736, 0.0], [0.0, 4.104, 0.0], [-7.738, 10.944, 1.935], [-5.804, 12.312, 1.935], [-3.869, 5.472, 1.935], [-1.935, 6.84, 1.935], [-3.869, 10.944, 1.935], [-5.804, 6.84, 1.935], [-11.608, 10.944, 1.935], [-9.673, 12.312, 1.935], [0.0, 5.472, 1.935], [1.935, 6.84, 1.935], [-5.804, 13.68, 3.869], [-7.738, 9.576, 3.869], [-1.935, 8.208, 3.869], [-3.869, 4.104, 3.869], [-5.804, 8.208, 3.869], [-3.869, 9.576, 3.869], [-9.673, 13.68, 3.869], [-7.738, 15.048, 3.869], [-1.935, 2.736, 3.869], [0.0, 4.104, 3.869], [-7.744, 10.946, 5.806], [-5.809, 12.318, 5.813], [-3.874, 5.473, 5.808], [-1.94, 6.844, 5.811], [-3.875, 10.946, 5.806], [-5.808, 6.844, 5.811], [-11.614, 10.944, 5.811], [-9.679, 12.317, 5.814], [-0.006, 5.473, 5.806], [1.929, 6.843, 5.812], [-3.878, 4.106, 7.745], [-7.747, 9.581, 7.742], [-3.878, 9.58, 7.741], [-0.011, 4.103, 7.74], [-7.75, 15.051, 7.752], [-5.814, 13.683, 7.757], [-1.944, 8.208, 7.755], [-9.684, 13.677, 7.762], [-5.813, 8.21, 7.754], [-1.945, 2.732, 7.758], [-7.75, 10.952, 9.675], [-3.882, 10.953, 9.672], [-3.88, 5.477, 9.679], [-7.754, 16.416, 9.693], [-0.014, 5.471, 9.672], [-5.814, 6.85, 9.699], [-5.816, 12.326, 9.705], [-1.945, 6.849, 9.702], [-9.688, 12.319, 9.713], [1.92, 6.844, 9.706], [-3.884, 9.58, 11.606], [-7.753, 9.582, 11.608], [-3.882, 4.106, 11.621], [-7.756, 15.039, 11.635], [-0.017, 4.092, 11.603], [-5.82, 8.211, 11.655], [-1.949, 8.209, 11.658], [-5.814, 13.679, 11.669], [-9.69, 13.664, 11.682], [-1.952, 2.723, 11.669], [-3.881, 11.076, 13.434], [-3.886, 5.608, 13.45], [-7.741, 11.05, 13.462], [-0.027, 5.584, 13.433], [-7.753, 16.513, 13.485], [-5.818, 6.94, 13.66], [-1.943, 6.935, 13.662], [-5.812, 12.398, 13.67], [-9.681, 12.381, 13.693], [1.922, 6.902, 13.671], [-3.866, 9.204, 15.621], [-7.703, 9.176, 15.622], [-0.18, 9.151, 15.62], [-0.258, 3.681, 15.57], [-7.86, 14.521, 15.723], [-9.961, 12.016, 16.639], [1.731, 6.649, 16.648], [-2.066, 6.655, 16.665], [-5.651, 12.188, 16.632], [-5.792, 6.733, 16.664], [-5.535, 9.518, 18.635], [-1.927, 9.417, 18.673], [-2.079, 3.864, 18.67], [-8.876, 9.771, 18.863], [1.315, 3.84, 18.51], [-7.603, 13.067, 19.136], [3.605, 6.105, 19.478], [-0.14, 6.637, 19.653], [-3.907, 6.669, 19.633], [-3.765, 12.239, 19.578], [-1.986, 7.064, 22.324], [-3.684, 4.127, 21.827], [-3.224, 10.065, 21.928], [-5.645, 7.77, 22.152], [-5.216, 13.917, 22.05], [-8.419, 14.693, 21.907], [-6.564, 10.878, 21.66], [-9.854, 11.762, 21.961], [1.806, 6.717, 22.399], [-0.176, 3.844, 21.673], [-0.396, 5.668, 24.66], [-2.54, 3.219, 24.975], [-2.162, 9.051, 25.017], [-4.147, 6.169, 24.571], [-3.713, 12.209, 24.587], [-7.13, 12.946, 24.674], [-5.629, 9.636, 24.962], [-8.852, 10.249, 24.7], [3.316, 5.198, 24.83], [0.994, 2.665, 24.752]]}}, {"contact_face": "(0001)", "contact_strains_percent": [3.6, -5.5], "area_angstrom2": 105.9, "formula": "Al65P65Tl60", "electron_barrier_eV": 0.75, "hole_barrier_eV": 1.51, "interface_energy_J_per_m2": 1.01, "k_mesh": [4, 2, 1], "largest_force_eV_per_angstrom": 0.063, "relaxation_settled": true, "thickest_mixed_layer_angstrom": 0.0, "contact_atoms": 60, "contact_atoms_over_3.6_angstrom_from_the_semiconductors": 40, "structure_from_the_learned_potential": {"lattice_angstrom": [[-7.738, 5.472, 0.0], [-3.869, -10.944, 0.0], [2.921, 1.177, 42.739]], "species": ["Tl", "Tl", "Tl", "Tl", "Tl", "Tl", "Tl", "Tl", "Tl", "Tl", "Tl", "Tl", "Tl", "Tl", "Tl", "Tl", "Tl", "Tl", "Tl", "Tl", "P", "P", "P", "P", "P", "Al", "Al", "Al", "Al", "Al", "P", "P", "P", "P", "P", "Al", "Al", "Al", "Al", "Al", "Al", "Al", "Al", "Al", "Al", "P", "P", "P", "P", "P", "Al", "P", "Al", "P", "Al", "P", "Al", "P", "Al", "P", "Al", "P", "Al", "P", "Al", "P", "Al", "P", "Al", "P", "Al", "P", "Al", "P", "Al", "P", "Al", "P", "Al", "P", "Al", "P", "Al", "P", "Al", "P", "Al", "P", "Al", "P", "Al", "P", "Al", "P", "Al", "P", "Al", "P", "Al", "P", "Al", "P", "Al", "P", "Al", "P", "Al", "P", "Al", "P", "Al", "P", "Al", "P", "Al", "P", "Al", "P", "Al", "P", "P", "P", "P", "P", "P", "Al", "Al", "Al", "Al", "Al", "Al", "Al", "Al", "Al", "Al", "P", "P", "P", "P", "P", "Al", "Al", "Al", "Al", "Al", "P", "P", "P", "P", "P", "Tl", "Tl", "Tl", "Tl", "Tl", "Tl", "Tl", "Tl", "Tl", "Tl", "Tl", "Tl", "Tl", "Tl", "Tl", "Tl", "Tl", "Tl", "Tl", "Tl", "Tl", "Tl", "Tl", "Tl", "Tl", "Tl", "Tl", "Tl", "Tl", "Tl", "Tl", "Tl", "Tl", "Tl", "Tl", "Tl", "Tl", "Tl", "Tl", "Tl"], "cartesian_positions_angstrom": [[-6.907, 3.578, -17.26], [-8.584, -2.005, -17.29], [-7.168, -8.48, -17.172], [-5.026, -3.039, -17.221], [-9.384, 1.288, -17.266], [-2.571, -0.79, -17.099], [-4.54, -6.262, -16.847], [-3.545, -9.464, -16.911], [-6.054, 0.324, -17.029], [-7.849, -5.15, -16.64], [-6.651, -2.057, -14.539], [-5.067, 3.422, -14.478], [-0.599, -0.62, -14.401], [-5.446, -8.43, -14.317], [-10.035, -0.969, -14.385], [-2.907, -3.149, -14.364], [-4.129, 0.221, -14.061], [-9.429, -4.312, -13.804], [-5.764, -5.101, -13.671], [-7.534, 1.174, -13.507], [-3.848, -6.74, -11.679], [-7.725, -6.708, -11.693], [-7.73, -1.277, -11.668], [-7.719, 4.222, -11.662], [-3.878, -1.318, -11.659], [-5.815, -2.656, -11.541], [-9.662, -2.608, -11.468], [-5.788, 2.887, -11.504], [-1.906, -2.59, -11.496], [-5.799, -8.009, -11.411], [-1.917, -4.107, -9.695], [-5.798, -4.117, -9.686], [-1.938, 1.356, -9.684], [-5.79, 1.369, -9.697], [-9.661, -4.099, -9.651], [-3.853, -5.472, -9.69], [-7.727, 5.487, -9.677], [-7.721, -0.006, -9.682], [-3.872, -0.016, -9.69], [-7.737, -5.474, -9.676], [-5.798, -2.734, -7.74], [-1.926, -2.734, -7.741], [-5.799, -8.203, -7.732], [-5.798, 2.74, -7.739], [-9.667, -2.722, -7.715], [-7.732, 4.109, -7.748], [-3.865, -6.832, -7.746], [-7.734, -6.84, -7.741], [-3.861, -1.368, -7.748], [-7.728, -1.362, -7.74], [-3.869, -0.002, -5.801], [-5.8, -4.103, -5.811], [-7.734, -5.472, -5.798], [-5.801, 1.369, -5.812], [-7.735, 5.472, -5.8], [-1.93, -4.104, -5.812], [-3.867, -5.47, -5.8], [-1.933, 1.365, -5.81], [-7.734, 0.002, -5.798], [-9.669, -4.107, -5.803], [-5.804, -8.208, -3.869], [-3.869, -1.368, -3.869], [-5.804, -2.736, -3.869], [-7.738, -6.84, -3.869], [-9.673, -2.736, -3.869], [-7.738, 4.104, -3.869], [-1.935, -2.736, -3.869], [-3.869, -6.84, -3.869], [-5.804, 2.736, -3.869], [-7.738, -1.368, -3.869], [-3.869, -5.472, -1.935], [-1.935, 1.368, -1.935], [-3.869, 0.0, -1.935], [-5.804, -4.104, -1.935], [-7.738, 0.0, -1.935], [-9.673, -4.104, -1.935], [-7.738, 5.472, -1.935], [-1.935, -4.104, -1.935], [-7.738, -5.472, -1.935], [-5.804, 1.368, -1.935], [-1.935, -2.736, 0.0], [-3.869, -6.84, 0.0], [-5.804, -8.208, 0.0], [-3.869, -1.368, 0.0], [-5.804, 2.736, 0.0], [-7.738, -1.368, 0.0], [-9.673, -2.736, 0.0], [-7.738, 4.104, 0.0], [-5.804, -2.736, 0.0], [-7.738, -6.84, 0.0], [-7.738, 5.472, 1.935], [-1.935, -4.104, 1.935], [-3.869, -5.472, 1.935], [-1.935, 1.368, 1.935], [-7.738, -5.472, 1.935], [-5.804, 1.368, 1.935], [-7.738, 0.0, 1.935], [-9.673, -4.104, 1.935], [-3.869, 0.0, 1.935], [-5.804, -4.104, 1.935], [-9.673, -2.736, 3.869], [-7.738, 4.104, 3.869], [-1.935, -2.736, 3.869], [-3.869, -6.84, 3.869], [-5.804, -2.736, 3.869], [-7.738, -6.84, 3.869], [-5.804, 2.736, 3.869], [-7.738, -1.368, 3.869], [-5.804, -8.208, 3.869], [-3.869, -1.368, 3.869], [-7.741, -0.005, 5.804], [-9.675, -4.111, 5.808], [-7.744, 5.468, 5.804], [-1.937, -4.112, 5.806], [-3.87, -0.004, 5.803], [-5.808, -4.109, 5.806], [-7.741, -5.476, 5.803], [-5.805, 1.36, 5.8], [-3.874, -5.477, 5.803], [-1.938, 1.365, 5.811], [-3.876, -6.848, 7.745], [-3.874, -1.376, 7.744], [-7.742, -6.844, 7.745], [-7.746, -1.371, 7.752], [-7.743, 4.102, 7.748], [-5.808, 2.738, 7.718], [-5.81, -2.737, 7.731], [-1.938, -2.741, 7.733], [-9.678, -2.743, 7.738], [-5.811, -8.216, 7.745], [-3.893, -5.484, 9.679], [-3.882, -0.016, 9.683], [-7.741, -5.482, 9.686], [-7.744, -0.004, 9.692], [-7.739, 5.459, 9.694], [-5.808, 1.356, 9.651], [-5.812, -4.108, 9.678], [-1.951, -4.127, 9.681], [-9.677, -4.113, 9.692], [-1.945, 1.346, 9.696], [-1.94, -2.575, 11.434], [-5.816, -2.609, 11.494], [-9.68, -2.575, 11.471], [-5.798, 2.845, 11.466], [-5.838, -8.118, 11.535], [-3.907, -6.778, 11.646], [-7.751, -6.745, 11.675], [-7.739, -1.271, 11.682], [-3.874, -1.274, 11.688], [-7.728, 4.179, 11.676], [-7.223, -4.33, 13.643], [-1.803, 0.298, 13.676], [-5.462, 1.082, 13.77], [-3.842, -5.393, 14.144], [-10.448, -3.271, 14.249], [-1.338, -3.191, 14.266], [-6.0, 4.454, 14.327], [-8.017, -0.888, 14.534], [-4.709, -2.1, 14.504], [-6.527, -7.584, 14.502], [-3.812, 0.341, 16.684], [-7.239, 1.434, 16.946], [-0.529, -0.846, 16.776], [-5.68, -5.288, 17.016], [-8.971, -4.177, 17.043], [-4.637, -8.568, 16.993], [-3.025, -3.057, 17.274], [-2.179, -6.318, 17.226], [-8.431, -7.47, 17.228], [-6.451, -1.982, 17.407], [-2.123, -0.798, 19.774], [-6.473, 3.632, 19.853], [-6.648, -8.49, 19.829], [-1.279, -4.125, 19.999], [-5.546, 0.328, 19.813], [-4.022, -6.265, 20.041], [-8.268, -1.943, 20.14], [-4.77, -3.02, 20.145], [-3.214, -9.529, 19.861], [-7.474, -5.21, 19.955], [-3.879, -0.859, 22.675], [-0.471, -1.995, 22.672], [-8.582, -8.548, 22.603], [-3.187, -4.203, 22.976], [-7.431, 0.198, 22.811], [-5.887, -6.393, 22.804], [-2.347, -7.47, 22.897], [-6.602, -3.154, 22.975], [-5.114, -9.654, 22.716], [-9.422, -5.255, 22.71]]}, "structure_relaxed_in_r2scan": {"lattice_angstrom": [[-7.738, 5.472, 0.0], [-3.869, -10.944, 0.0], [2.928, 1.456, 42.81]], "species": ["Tl", "Tl", "Tl", "Tl", "Tl", "Tl", "Tl", "Tl", "Tl", "Tl", "Tl", "Tl", "Tl", "Tl", "Tl", "Tl", "Tl", "Tl", "Tl", "Tl", "P", "P", "P", "P", "P", "Al", "Al", "Al", "Al", "Al", "P", "P", "P", "P", "P", "Al", "Al", "Al", "Al", "Al", "Al", "Al", "Al", "Al", "Al", "P", "P", "P", "P", "P", "Al", "P", "Al", "P", "Al", "P", "Al", "P", "Al", "P", "Al", "P", "Al", "P", "Al", "P", "Al", "P", "Al", "P", "Al", "P", "Al", "P", "Al", "P", "Al", "P", "Al", "P", "Al", "P", "Al", "P", "Al", "P", "Al", "P", "Al", "P", "Al", "P", "Al", "P", "Al", "P", "Al", "P", "Al", "P", "Al", "P", "Al", "P", "Al", "P", "Al", "P", "Al", "P", "Al", "P", "Al", "P", "Al", "P", "Al", "P", "Al", "P", "P", "P", "P", "P", "P", "Al", "Al", "Al", "Al", "Al", "Al", "Al", "Al", "Al", "Al", "P", "P", "P", "P", "P", "Al", "Al", "Al", "Al", "Al", "P", "P", "P", "P", "P", "Tl", "Tl", "Tl", "Tl", "Tl", "Tl", "Tl", "Tl", "Tl", "Tl", "Tl", "Tl", "Tl", "Tl", "Tl", "Tl", "Tl", "Tl", "Tl", "Tl", "Tl", "Tl", "Tl", "Tl", "Tl", "Tl", "Tl", "Tl", "Tl", "Tl", "Tl", "Tl", "Tl", "Tl", "Tl", "Tl", "Tl", "Tl", "Tl", "Tl"], "cartesian_positions_angstrom": [[-6.83, 3.797, -17.349], [-8.724, -1.744, -17.243], [-7.214, -8.234, -17.264], [-5.058, -2.769, -17.283], [-9.339, 1.605, -17.29], [-2.566, -0.541, -17.011], [-4.496, -6.029, -16.985], [-3.562, -9.301, -16.835], [-6.129, 0.501, -17.079], [-7.813, -4.904, -16.701], [-6.747, -2.008, -14.54], [-5.162, 3.662, -14.533], [-0.696, -0.532, -14.278], [-5.644, -8.364, -14.423], [-10.27, -0.8, -14.368], [-3.056, -3.02, -14.357], [-4.368, 0.362, -14.001], [-9.507, -4.093, -13.994], [-5.862, -5.1, -13.681], [-7.629, 1.15, -13.467], [-3.85, -6.797, -11.69], [-7.722, -6.786, -11.718], [-7.741, -1.311, -11.663], [-7.714, 4.166, -11.638], [-3.881, -1.338, -11.683], [-5.82, -2.672, -11.538], [-9.661, -2.669, -11.521], [-5.789, 2.822, -11.513], [-1.913, -2.602, -11.469], [-5.789, -8.079, -11.46], [-1.928, -4.134, -9.685], [-5.802, -4.138, -9.689], [-1.931, 1.33, -9.687], [-5.791, 1.347, -9.677], [-9.652, -4.126, -9.667], [-3.864, -5.502, -9.716], [-7.718, 5.465, -9.676], [-7.724, -0.027, -9.692], [-3.869, -0.038, -9.704], [-7.735, -5.512, -9.718], [-5.802, -2.752, -7.751], [-1.931, -2.748, -7.746], [-5.8, -8.217, -7.748], [-5.793, 2.729, -7.74], [-9.665, -2.742, -7.739], [-7.733, 4.093, -7.742], [-3.865, -6.848, -7.756], [-7.731, -6.846, -7.753], [-3.867, -1.381, -7.75], [-7.73, -1.373, -7.741], [-3.867, -0.009, -5.812], [-5.801, -4.11, -5.808], [-7.735, -5.479, -5.812], [-5.8, 1.363, -5.805], [-7.736, 5.465, -5.808], [-1.934, -4.111, -5.807], [-3.869, -5.482, -5.814], [-1.932, 1.362, -5.809], [-7.735, -0.004, -5.807], [-9.67, -4.11, -5.804], [-5.804, -8.208, -3.869], [-3.869, -1.368, -3.869], [-5.804, -2.736, -3.869], [-7.738, -6.84, -3.869], [-9.673, -2.736, -3.869], [-7.738, 4.104, -3.869], [-1.935, -2.736, -3.869], [-3.869, -6.84, -3.869], [-5.804, 2.736, -3.869], [-7.738, -1.368, -3.869], [-3.869, -5.472, -1.935], [-1.935, 1.368, -1.935], [-3.869, 0.0, -1.935], [-5.804, -4.104, -1.935], [-7.738, 0.0, -1.935], [-9.673, -4.104, -1.935], [-7.738, 5.472, -1.935], [-1.935, -4.104, -1.935], [-7.738, -5.472, -1.935], [-5.804, 1.368, -1.935], [-1.935, -2.736, 0.0], [-3.869, -6.84, 0.0], [-5.804, -8.208, 0.0], [-3.869, -1.368, 0.0], [-5.804, 2.736, 0.0], [-7.738, -1.368, 0.0], [-9.673, -2.736, 0.0], [-7.738, 4.104, 0.0], [-5.804, -2.736, 0.0], [-7.738, -6.84, 0.0], [-7.738, 5.472, 1.935], [-1.935, -4.104, 1.935], [-3.869, -5.472, 1.935], [-1.935, 1.368, 1.935], [-7.738, -5.472, 1.935], [-5.804, 1.368, 1.935], [-7.738, 0.0, 1.935], [-9.673, -4.104, 1.935], [-3.869, 0.0, 1.935], [-5.804, -4.104, 1.935], [-9.673, -2.736, 3.869], [-7.738, 4.104, 3.869], [-1.935, -2.736, 3.869], [-3.869, -6.84, 3.869], [-5.804, -2.736, 3.869], [-7.738, -6.84, 3.869], [-5.804, 2.736, 3.869], [-7.738, -1.368, 3.869], [-5.804, -8.208, 3.869], [-3.869, -1.368, 3.869], [-7.736, -0.001, 5.809], [-9.672, -4.104, 5.807], [-7.738, 5.47, 5.809], [-1.934, -4.106, 5.806], [-3.869, -0.001, 5.808], [-5.803, -4.105, 5.806], [-7.737, -5.473, 5.808], [-5.802, 1.37, 5.806], [-3.869, -5.475, 5.81], [-1.934, 1.367, 5.808], [-3.87, -6.838, 7.753], [-3.868, -1.366, 7.748], [-7.734, -6.835, 7.75], [-7.735, -1.361, 7.752], [-7.738, 4.111, 7.751], [-5.802, 2.743, 7.738], [-5.804, -2.733, 7.74], [-1.933, -2.735, 7.74], [-9.67, -2.732, 7.743], [-5.803, -8.211, 7.747], [-3.876, -5.478, 9.702], [-3.878, -0.013, 9.697], [-7.739, -5.481, 9.7], [-7.726, -0.002, 9.703], [-7.725, 5.464, 9.707], [-5.798, 1.371, 9.675], [-5.806, -4.111, 9.682], [-1.935, -4.126, 9.672], [-9.666, -4.106, 9.681], [-1.935, 1.345, 9.689], [-1.92, -2.608, 11.461], [-5.818, -2.586, 11.47], [-9.66, -2.597, 11.494], [-5.793, 2.815, 11.55], [-5.815, -8.056, 11.459], [-3.876, -6.776, 11.67], [-7.746, -6.755, 11.686], [-7.733, -1.27, 11.69], [-3.858, -1.296, 11.684], [-7.724, 4.179, 11.678], [-7.207, -4.701, 13.81], [-1.774, -0.094, 13.841], [-5.488, 0.804, 13.73], [-3.852, -5.798, 14.353], [-10.457, -3.652, 14.064], [-1.268, -3.702, 14.106], [-6.177, 4.068, 14.532], [-7.971, -1.365, 14.606], [-4.633, -2.503, 14.414], [-6.65, -8.002, 14.472], [-3.91, 0.076, 16.677], [-7.36, 1.131, 16.89], [-0.57, -1.141, 17.038], [-5.789, -5.674, 17.078], [-9.039, -4.452, 16.992], [-4.527, -8.885, 16.814], [-3.086, -3.334, 17.232], [-2.178, -6.608, 17.324], [-8.49, -7.768, 17.304], [-6.39, -2.325, 17.413], [-2.238, -0.586, 19.801], [-6.473, 3.829, 19.904], [-6.516, -8.234, 19.832], [-1.291, -3.864, 20.017], [-5.531, 0.544, 19.757], [-3.988, -5.972, 20.034], [-8.211, -1.72, 20.164], [-4.822, -2.802, 20.244], [-3.267, -9.346, 19.873], [-7.569, -4.993, 19.98], [-3.933, -0.497, 22.739], [-0.533, -1.585, 22.712], [-8.534, -8.162, 22.594], [-3.206, -3.835, 23.038], [-7.37, 0.64, 22.804], [-5.916, -5.935, 22.735], [-2.262, -7.049, 22.913], [-6.595, -2.718, 23.136], [-5.102, -9.158, 22.893], [-9.495, -4.857, 22.794]]}}], "run_times": ["structure search with the learned potential PET-MAD, 4 runs (170 to 200 atoms): 945 to 1,192 s each on 16 vCPUs (AMD EPYC).", "r²SCAN relaxation in our DFT code, 2 runs (190 to 200 atoms): 303 to 858 s each on 16 vCPUs (AMD EPYC).", "r²SCAN single point in our DFT code (200 atoms): 640 s on 16 vCPUs (AMD EPYC).", "r²SCAN single point in our DFT code (190 atoms): 163 s on 16 vCPUs (AMD EPYC)."]}